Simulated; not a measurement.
{"fragment": "CH3NCH2", "formula": "C2H5N", "covered_by": "C*, 12 in the cell, or 8.6 a nm²", "face": "Al₃Ti(110)", "about": "Part of a network of reactions for the thermal atomic layer deposition of Al3Ti on itself. The slab was cut from the crystal at rev-vdW-DF2's lattice (a = 3.833, c = 8.610 Å), and is 8.1 Å thick, with its lowest 57% of atoms held and Al outermost. In rev-vdW-DF2 it had the lowest surface energy of 23 endings of 9 low-index faces that aren't polar, each in its smallest cell, at chemical potentials midway between those of the film's equilibria with its two neighbouring solids. In rev-vdW-DF2's tests of this slab with Cl, CO and an adatom, a finer k-mesh than the energies' moved an energy of adsorption by up to 0.03 eV (1.9%), a wider cell (where the site was the same) by 0.007 eV (0.5%), and more held layers by 0.07 eV (4.5%), where the percentages are of those energies' mean size.", "method": "Plane-wave PAW DFT in our DFT code. rev-vdW-DF2 made the structures and vibrations, from starts that learned potentials proposed, and r²SCAN+rVV10, optB88-vdW and RPBE are single points on those structures. optB88-vdW is close kin to rev-vdW-DF2, so their agreement shows little. RPBE has no dispersion, so it binds large fragments too weakly, to the slab and to each other. A star marks what is adsorbed. Energies are electronic, with no zero-point energy unless they say so. PET-MAD ran with D3 dispersion. The slab is Al66Ti18, with its lowest 48 atoms held, in a cell of 1.40 nm² by 25 Å, with a dipole correction. Its k-mesh is 2×2 shifted for structures and 3×3 shifted for energies, which are extrapolated from a Gaussian smearing of 0.2 eV. Each energy had a search for lower electronic states. rev-vdW-DF2's also tested for a magnet, and the other methods have spin only where it found one. In a bond or a structure the slab's atoms are marked (s) and the layer's (l), and z is from the slab's highest atom under the layer alone. Atoms count as bonded within 1.22 times the sum of their covalent radii plus 0.1 Å, and hollows of different stacking aren't told apart. Wavenumbers are with the slab held still, so by the reduced mass the stretch of a bond to one of its atoms is too low, by up to about half where that atom is much the lighter. The layer is held still too, so the stretch of a heavy atom's bond to one of its light atoms can be several times too low. The layer's copies are spectators, and whatever the equation names is added to them. Every structure has that same count, which stay whole on the slab but are arranged anew, and its energy is taken against the layer alone, as its own search arranged it, which needn't be the lowest way. What is added can squeeze the spectators into the rest of a small cell, which can cost more than on a wide face at this coverage. Only a metal atom that is added, bare or in a complex, may bond to spectators, and not if one of its ligands is their like. Any other bond to one counts as another species, and so as another step. Whether such a layer would form, or last at a process's temperature, isn't tested here.", "the_layer_alone_in_rev-vdW-DF2": {"copies_by_their_bonds": {"C to 4 Al and 1 Ti": 6, "C to 4 Al and 2 Ti": 3, "C to 3 Al and 1 Ti": 2, "C to 3 Al and 2 Ti": 1}, "copies_under_a_slab_atom": 6, "it_rebuilds_the_face": "It moves atoms of the slab by up to about 1.6 Å."}, "known_errors": ["Against 9 binding energies of H, O and small molecules on Ru, Rh and Ir, derived from measurements, the mean absolute error was 0.33 eV (29% of the mean size) in rev-vdW-DF2, 0.49 (43%) in r²SCAN+rVV10, 0.33 (29%) in optB88-vdW and 0.29 (25%) in RPBE. In rev-vdW-DF2, all of them were too strong. RPBE's error is mostly that of NH₃ and two alkanes, which it binds too weakly or not at all. In rev-vdW-DF2, 7 differences between them of over 0.2 eV (0.61 on average) were 25% off, and 100% had the right sign. So rev-vdW-DF2 missed our pass mark (0.2 eV and 25%, with differences under 50% off and 85% right in sign). Trends between faces are barely tested. No measured case had a halogen, a precursor or a large ligand, or was on Mo or a compound.", "That check is of clean faces. Among spectators only two values were checked, water's binding among O on Ru and CO's barrier to burning among O on Rh (with 0.44 of a layer, against the measured 0.5), and the mean absolute error was 0.18 eV (20% of the mean size) in rev-vdW-DF2, 0.33 (37%) in r²SCAN+rVV10, 0.18 (21%) in optB88-vdW and 0.27 (30%) in RPBE. These are too few for a pass.", "A lower arrangement may exist. A fragment that is no step's reactant has seldom had such a start.", "Of 161 random states and tops on covered faces, a search twice as long from another seed found one lower by over 0.1 eV for 29 (18%), by 1.12 eV at most, and only a higher one for 25. It found one for 1 of the 2 that had none.", "In 14 random cases with no spin in the narrower cells, VASP's r²SCAN+rVV10 gave the saddles' heights over their two ends within 0.008 eV of this program's on average (1.0% of their mean size), and 0.04 eV at worst."], "search": "The learned potential PET-MAD relaxed 124 starts, and then 96 changes to the lowest. Some were set aside, as two spectators came within bonding distance (37 starts); one of the slab's atoms left its site (11 starts); it bonded to a spectator (3 starts). Another learned potential relaxed the lowest again. DFT relaxed 2 of the proposed structures.", "reaction": "CH3NCH2(g) → CH3NCH2*", "its_energy_eV": {"covered": {"rev-vdW-DF2": -2.69, "r²SCAN+rVV10": -3.05, "optB88-vdW": -2.79, "RPBE": -2.04, "range": "1.01 eV, 38% of their mean size (0.36 eV without RPBE)", "signs": "agree"}, "clean": {"rev-vdW-DF2": -1.36, "r²SCAN+rVV10": -1.42, "optB88-vdW": -1.43, "RPBE": -0.39}}, "rise_from_the_clean_face_eV": {"rev-vdW-DF2": -1.32, "r²SCAN+rVV10": -1.63, "optB88-vdW": -1.37, "RPBE": -1.64, "range": "0.32 eV, 21% of their mean size (0.31 eV without RPBE)", "signs": "agree"}, "in_rev-vdW-DF2": {"bonded": "C to 1 Al; N to 1 Al", "bonded_on_the_clean_face": "C to 1 Al; N to 1 Al and 1 Ti", "bonds_to_the_slab_Å": {"C1–Al(s)": [2.0], "N4–Al(s)": [1.8]}, "own_bonds_Å": {"C1–H2": 1.12, "C1–H3": 1.11, "C1–N4": 1.47, "N4–C5": 1.45, "C5–H6": 1.11, "C5–H7": 1.1, "C5–H8": 1.11}, "bader_charge_e": "not given, as its basins were doubtful", "work_function_eV": {"the_layer_alone": 3.97, "with_it": 3.99}, "to_the_nearest_spectators_Å": ["N4–C(l) 3.17", "N4–C(l) 3.41", "N4–C(l) 3.45"], "structure_Å": "C1 0.00 0.00 1.45; H2 0.22 1.05 1.76; H3 -0.61 -0.43 2.27; N4 1.25 -0.75 1.28; C5 2.06 -0.81 2.47; H6 1.53 -1.29 3.32; H7 2.99 -1.38 2.29; H8 2.35 0.21 2.81; Al(s) -1.07 0.12 -0.23; Al(s) 1.50 -1.55 -0.31; C(l) 0.55 -0.19 -1.76; C(l) 3.37 -2.05 -1.05; C(l) 0.54 -3.18 -1.06"}, "doubts": ["Some of these results are doubtful; see the notes after them."], "notes_on_the_results": {"doubts": ["CH3NCH2*, with the layer, moves an atom of the slab by about 1.87 Å, so it doesn't simply lie on the face as that was cut."]}, "run_times": ["a search for a fragment's layers with the learned potential PET-MAD (108 atoms): 3,898 s on 16 vCPUs (AMD EPYC).", "anneals by molecular dynamics, and relaxations with a learned potential, and not DFT (96 atoms): 71 s on one shared H100.", "relaxations with a learned potential, and not DFT, 2 runs (96 to 104 atoms): 1 to 2 s each on one shared H100.", "rev-vdW-DF2 relaxation of a slab in our DFT code, 7 runs (96 to 104 atoms): 70 to 181 s each on 16 vCPUs (AMD EPYC, Intel Xeon).", "rev-vdW-DF2 single point on a slab in our DFT code, with a search for lower electronic states, 6 runs (96 to 104 atoms): 16 to 338 s each on 16 vCPUs (AMD EPYC, Intel Xeon).", "a search for a fragment's poses with the learned potential PET-MAD (92 atoms): 487 s on 16 vCPUs (Intel Xeon).", "a search for a fragment's poses among spectators with the learned potential PET-MAD (104 atoms): 1,417 s on 16 vCPUs (AMD EPYC).", "r²SCAN+rVV10 single point on a slab in our DFT code, with a search for lower electronic states, 3 runs (96 to 104 atoms): 155 to 292 s each on 16 vCPUs (AMD EPYC, Intel Xeon).", "optB88-vdW single point on a slab in our DFT code, with a search for lower electronic states, 3 runs (96 to 104 atoms): 58 to 64 s each on 16 vCPUs (AMD EPYC, Intel Xeon).", "RPBE single point on a slab in our DFT code, with a search for lower electronic states, 3 runs (96 to 104 atoms): 37 to 84 s each on 16 vCPUs (AMD EPYC, Intel Xeon).", "rev-vdW-DF2 force constants of an adsorbate by finite differences in our DFT code, 2 runs (104 atoms): 320 to 440 s each on 16 vCPUs (AMD EPYC, Intel Xeon)."]}